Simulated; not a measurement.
{"formula": "NbRh3Ga2", "space_group": "P4/mmm", "property": "electron–phonon coupling and superconductivity", "method": {"name": "Harmonic phonons and their coupling to the electrons by linear response in r²SCAN, without spin–orbit coupling, and then the isotropic Eliashberg equations, with an assumed μ* of 0.13, the conventional value (arXiv:cond-mat/9604124), which we take at the phonons' root mean square energy", "program": "dft", "known_error": "In our tests on 39 superconductors it gave 0.3 to 5.5 times the measured transition temperature, and typically 1.3 times, on 20 its λ was typically 1.5 times the value inferred from experiment, and a few metals that hardly superconduct, or don't, got transitions of up to 12 K."}, "notes": ["The mesh of phonons stands for a supercell 12 Å wide. The electrons' smearing of 0.4 eV, with which the phonons were calculated, can hide a weak charge-density wave. For the sums over the Fermi surface, the phonons and their coupling were interpolated onto a much denser mesh.", "With an eighth of the points on the mesh for the Fermi surface, λ comes out within 1%. The full mesh's density of states is within 3% of the converged one. The phonons' own mesh wasn't refined. At q = (0, 0, 0.5), q = (0.5, 0, 0.5) and q = (0.5, 0.5, 0.5) in the reciprocal axes of the cell that is given, where a distortion would double the primitive cell, the phonons are merely interpolated, so an instability there could be missed.", "A transition temperature of zero means that none was found down to 0.1 K."], "caution": "Some of these results are doubtful; see the notes after them.", "structure": {"cell": {"a": 2.909, "c": 10.072}, "sites": [["Nb", "1a", 0, 0, 0], ["Rh", "1d", 0.5, 0.5, 0.5], ["Rh", "2h", 0.5, 0.5, 0.1905], ["Ga", "2g", 0, 0, 0.3423]], "relaxed_in": "r²SCAN", "starting_structure": "a calculated one from the Alexandria database"}, "values": {"electron_phonon_coupling_lambda": 0.35, "lambda_by_the_element_that_moves": {"Nb": 0.12, "Rh": 0.15, "Ga": 0.07}, "three_lowest_branches_share_of_lambda_percent": 49, "most_strongly_coupled_share_of_the_zone_that_gives_half_of_lambda_percent": 25, "superconducting_temperature_K": 0.0, "superconducting_temperature_at_other_mu_star_K": {"0.10": 0.28, "0.16": 0}, "superconducting_temperature_anisotropic_K": 2.0, "sommerfeld_coefficient_with_phonon_enhancement_mJ_per_K2_per_mol_of_formula_units": 6.1, "states_of_both_spins_at_fermi_level_per_eV_per_atom": 0.32, "plasma_energy_eV": 5.3, "root_mean_square_fermi_speed_1e6_m_per_s": 0.69, "coupling_weighted_logarithmic_mean_phonon_energy_meV": 15, "coupling_weighted_root_mean_square_phonon_energy_meV": 17, "lambda_times_mean_square_phonon_energy_meV2": 100, "phonon_energy_below_which_half_of_lambda_lies_meV": 15, "highest_phonon_energy_meV": 32}, "ground_state": {"method": "r²SCAN", "program": "dft", "energy_above_hull_meV_per_atom": 13, "magnetic_order": "none"}, "notes_on_the_results": {"notes": ["The anisotropic transition temperature is from equations that let the gap vary over the Fermi surface, and follow the density of states away from the Fermi level. Its large difference from the isotropic one may rest on the coupling between a few states, which the mesh may not resolve.", "A run warned that the anisotropic equations gave gaps of both signs. An assumed μ* can then stand for too little repulsion, so their transition temperature may be too high."]}, "run_times": {"this_property": ["r²SCAN single point, 2 runs (6 atoms): 12 s (1,014 k-points) and 13 s (128 k-points) on 4 vCPUs (Intel Xeon).", "r²SCAN relaxation (6 atoms, 486 k-points, 2 steps): 10 s on 4 vCPUs (Intel Xeon).", "r²SCAN DFPT electron–phonon coupling with its ground state, Boltzmann resistivity and Eliashberg equations (6 atoms, 432 k-points, 16-point q-mesh, 8,192-point fine k- and q-mesh): 17 min on 60 vCPUs (Intel Xeon).", "Together these used 17 vCPU-hours."]}}